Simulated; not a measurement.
{"formula": "Fe4RuAl5", "space_group": "P4/mmm", "property": "Bader charges", "method": {"name": "r²SCAN, with Bader's analysis of the density", "program": "our DFT code", "known_error": "In our tests on over 100 crystals, our DFT code's and VASP's mean charges of an element differed by 0.01 e in the median, and by about 0.3 e at most, in perchlorates, where our DFT code's match a calculation with all the electrons."}, "notes": ["Sites are numbered by element in the order of the structure's list, and are given only where an element's atoms differ by 0.05 e or more.", "A Bader charge is not an oxidation state: in a salt it's usually smaller, and in an alloy it also counts how the atoms share the space.", "Our own script averages the atoms' charges, and gives any maximum of the density on a bond between two like atoms of a non-metal or metalloid to those atoms.", "Electrons between the atoms, as in an electride, count as an atom's unless the density has a maximum there.", "The remaining notes are on the crystal's structure and ground state.", "r²SCAN puts the magnetic metals Cr, Fe and Co too low in energy beside many of their compounds, so one that has been made can seem unstable, most of all where that element is among its competing phases.", "r²SCAN can give a metal moments that are too large, or that the real one lacks, and can choose the wrong order."], "caution": "The crystal's structure or ground state is in some doubt; see the notes after the results.", "structure": {"cell": {"a": 3.053, "c": 13.634}, "sites": [["Fe", "2g", 0, 0, 0.2114], ["Fe", "2g", 0, 0, 0.3956], ["Ru", "1a", 0, 0, 0], ["Al", "1d", 0.5, 0.5, 0.5], ["Al", "2h", 0.5, 0.5, 0.1016], ["Al", "2h", 0.5, 0.5, 0.3023]], "relaxed_in": "r²SCAN", "starting_structure": "a calculated one from the Alexandria database"}, "values": {"mean_charges_e": {"Fe": -1.38, "Ru": -2.57, "Al": 1.62}, "charges_of_unlike_sites_e": {"Fe1": -1.29, "Fe2": -1.46, "Al1": 1.25, "Al2": 1.77, "Al3": 1.64}, "mean_basin_volumes_Å3": {"Fe": 17.3, "Ru": 23.5, "Al": 6.8}}, "ground_state": {"method": "r²SCAN", "program": "our DFT code", "energy_above_hull_meV_per_atom": 80, "magnetic_order": "antiferromagnetic"}, "notes_on_the_results": {"notes": ["The remaining notes are on the crystal's structure and ground state.", "The pattern of the opposed spins is in doubt, since the order that was lowest in rougher runs seems to lack a change of structure by which the ground state gained.", "In its magnetic order, a distortion strains the crystal by up to 2.7%, which is averaged out in the structure that is given."]}, "run_times": {"this_property": ["Our DFT code, r²SCAN single point with Bader charges (20 atoms, 392 k-points, spin-polarised): 78 s on 16 vCPUs (AMD EPYC)."]}}